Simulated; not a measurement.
{"film": "amorphous In–Ga oxide (In:Ga = 1:1)", "defect": "an oxygen vacancy", "method": "Plane-wave PAW DFT in VASP 6.6.1, with the potentials In_d, Ga_d_GW, Zn, O and H, at 450 eV, in a periodic amorphous cell of about 72 metal atoms, made self-consistent at the one k-point (¼, ¼, ¼). Each run begins with a rough one in PBEsol, which in a charged cell gives a BRMIX warning, as it starts from neutral atoms. Every run is a single point at a structure that r²SCAN relaxed in our DFT code, in a cell that a learned potential had quenched. A defect's structure is a minimum from a search about one site. It needn't be the lowest there, nor its charge the stable one. The cell has one defect for about 100 O, and a uniform background cancels any charge. Its O are matched to the perfect film's by the least movement, which also names any vacant site, and a distance from the defect is from the nearest of that site and its H. r²SCAN and LAK are meta-GGAs, and HSE06 is a screened hybrid. A quadrupole coupling, as NMR sees it, is C_Q = eQV_zz/h, where V_zz is the largest principal value in size of the electric field gradient at the nucleus, with the atoms at rest and no spin. η is that tensor's asymmetry, from 0 to 1, and near 1 the sign of C_Q means little. Q is 2.85783 for ²H, −25.58 for ¹⁷O, 772 for ¹¹⁵In, 107 for ⁷¹Ga and 122 for ⁶⁷Zn, in mb (Pyykkö, Mol. Phys. 116, 1328, 2018), the last good to 8%. The cores are frozen, so their polarisation is left out. The atoms described are any H, any hydroxyl's O, the nearest metal to any H on metal and, where electrons are trapped, the nearby metal or pair of metals whose spheres gain most s electrons in r²SCAN. Beside an H, those must also match the metals that hold the electrons in our DFT code. If that leaves no O or no metal, the most changed one is added, which is that within 4 Å whose 1s level the defect moves most, up or down. In, Ga and Zn count as bonded to O within 2.65, 2.35 and 2.5 Å, and to H within 2.45, 2.2 and 2.25, and H to O within 1.3.", "film's_making": "The film is modelled by 8 cubic, periodic and stoichiometric cells of 180 atoms, with no surface and no hydrogen of their own. A learned potential cooled each from a melt, at 10 K/ps from 1,900 to 700 K, at no pressure. r²SCAN relaxed the cells to zero pressure, though a cube keeps a shear stress of about 1 GPa, and aged them: it put a vacancy (neutral, and +2) or a proton at each O, or a hydride beside each metal atom, relaxed, undid that and relaxed again, and kept any form that was over 0.04 eV lower with no O–O or metal–metal bond. A wider search can still find lower ones. A sputtered or ALD film isn't made so, and its structure may differ.", "known_errors": "Against PySCF's r²SCAN with all electrons in 11 small molecules, the gradients at In, Ga and Zn were on average 10 to 12% too small with the usual potentials, and 2 to 4% with semicore ones, which free the next s and p shells. With either they were about 4% too small at O, and 3% too large at H. In four cells of amorphous InGaZnO₄, semicore potentials raised In's by 10%, Ga's by 9% and Zn's by 4%. No value here is corrected for that. In five defects' cells with the usual potentials, a cutoff of 600 eV or four k-points moved an element's in r²SCAN by under 1% on average. No larger cell was tried, and no second code has repeated a film.", "lab_check": "Against seven measured couplings of Zn, Ga and O in crystalline oxides and hydroxides, r²SCAN's median miss was 20%, which misses our bar of 15%, LAK's 20% and HSE06's 18%. r²SCAN's were 20 to 26% too small at three Ga, 43% at the one Zn, and up to 17% too large at three O. With semicore potentials, which we tried afterwards, its median miss was 18%. We found none at In or H, or in a film.", "series": "Quadrupole couplings: oxygen vacancies in amorphous In–Ga oxide (In:Ga = 1:1)", "cell": {"name": "cell 1, site 163", "atoms_with_no_defect": "In36 Ga36 O108", "side_Å": 13.14, "film's_density_g/cm³": 6.02}, "charge": "+2", "metals_about_the_vacant_site_in_the_perfect_film": "InGa2", "atoms_within_4_Å_of_the_defect_or_described_below,_by_their_numbers_in_this_cell,_xyz_in_Å": "the vacant site: 0.00 0.00 0.00; O 109: 0.01 -0.53 1.35; O 132: -0.28 1.43 -0.41; Ga 48: 0.98 1.00 0.94; Ga 53: -1.69 -0.22 0.67; In 27: -0.30 -0.10 -2.04; O 89: -2.14 -0.44 -1.15; O 94: 2.67 0.74 0.30; O 99: 1.66 0.23 -2.47; Ga 46: 0.93 -2.09 1.96; O 126: 0.16 -2.21 -2.05; O 110: -2.31 1.39 1.39; Ga 67: -1.75 2.63 -0.01; O 165: 0.90 2.16 2.34; O 96: -0.42 -3.10 1.08; O 166: -2.93 -1.57 0.96; In 12: 3.41 -0.27 -1.44; O 150: 2.21 -0.69 2.95; O 100: 2.58 -2.63 1.29; In 14: -0.41 -3.80 -0.82; O 88: -1.11 1.07 -3.62", "about_this_form": ["A wider search in r²SCAN has since found a lower form at this site and charge."], "nuclei": [{"nucleus": "¹⁷O of atom 88", "is": "the most changed O within 4 Å", "neighbours_(and_how_many_O_each_metal_has)": "Ga at 1.83 Å (4 O), Ga at 1.92 Å (4 O), In at 2.12 Å (5 O)", "from_the_defect_Å": 3.94, "in_the_perfect_film": "Ga at 1.88 Å (5 O), Ga at 1.89 Å (4 O), In at 2.17 Å (5 O)", "moved_from_there_Å": 0.31, "in_the_perfect_film_in_r²SCAN": {"C_Q_MHz": 4.38, "η": 0.53}, "C_Q_MHz": {"r²SCAN": 5.46, "LAK": 4.99, "HSE06": 5.73}, "η": {"r²SCAN": 0.41, "LAK": 0.45, "HSE06": 0.38}}, {"nucleus": "⁷¹Ga of atom 46", "is": "the most changed metal within 4 Å", "neighbours": "O at 1.86, 1.86, 1.90, 1.91 and 2.13 Å; nearest metal In at 2.99 Å", "from_the_defect_Å": 3.01, "in_the_perfect_film": "O at 1.88, 1.89, 1.90, 2.02 and 2.07 Å; nearest metal In at 2.88 Å", "moved_from_there_Å": 0.16, "in_the_perfect_film_in_r²SCAN": {"C_Q_MHz": 16.0, "η": 0.41}, "C_Q_MHz": {"r²SCAN": 7.8, "LAK": 7.9, "HSE06": 8.0}, "η": {"r²SCAN": 0.78, "LAK": 0.78, "HSE06": 0.81}}], "other_atoms_within_4_Å": {"columns": "the atom (and its neighbours), its distance from the defect in Å, C_Q in MHz in the perfect film in r²SCAN, the same here in r²SCAN, LAK and HSE06, and η here in r²SCAN", "rows": ["O 109 (Ga3) 1.45 4.65 4.55 4.14 4.83 0.54", "O 132 (InGa2, was Ga3) 1.52 6.27 4.05 3.79 4.20 0.39", "Ga 48 (4 O) 1.69 14.6 15.3 15.3 15.8 0.28", "Ga 53 (4 O) 1.83 -13.8 -12.5 -12.5 -13.0 0.95", "In 27 (5 O) 2.07 -213 -296 -295 -312 0.74", "O 89 (InGa2) 2.47 5.22 5.09 4.82 5.26 0.41", "O 94 (InGa2) 2.78 4.29 4.77 4.48 4.97 0.54", "O 99 (In2Ga) 2.99 4.89 5.28 4.79 5.55 0.45", "O 126 (In2Ga) 3.02 6.08 6.06 5.73 6.26 0.30", "O 110 (Ga3) 3.03 6.69 5.67 5.34 5.84 0.34", "Ga 67 (5 O) 3.16 -19.2 13.8 13.7 14.3 0.66", "O 165 (InGa2) 3.31 5.97 5.58 5.20 5.81 0.44", "O 96 (In2Ga) 3.31 5.28 5.46 5.11 5.65 0.32", "O 166 (InGa2) 3.46 6.31 5.55 5.21 5.76 0.45", "In 12 (5 O) 3.71 308 272 268 285 0.86", "O 150 (In2Ga) 3.74 3.80 3.73 3.48 3.90 0.85", "O 100 (In2Ga) 3.90 5.06 4.88 4.40 5.16 0.61", "In 14 (6 O) 3.91 201 274 273 289 0.51"]}, "run_times": ["r²SCAN ground state, with core levels and field gradients, in VASP, 2 runs (179 to 180 atoms): 832 to 847 s each on 16 vCPUs (AMD EPYC).", "LAK ground state, with core levels and field gradients, in VASP (179 atoms): 921 s on 16 vCPUs (AMD EPYC).", "HSE06 ground state, with core levels and field gradients, in VASP (179 atoms): 3,050 s on 16 vCPUs (AMD EPYC)."]}